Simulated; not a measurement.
{"formula": "Eu5Si3", "space_group": "I4/mcm", "property": "magnetic ordering temperature, exchange couplings and magnons", "method": {"name": "r²SCAN+U (U = 5.4 eV on Eu) linear response, with a classical Monte Carlo", "program": "The DFT code and UppASD 6.0.2"}, "notes": ["These values belong to the calculated collinear order, which may well not be the real one, and another order would have others.", "The spins are turned slightly, with all the electrons free to relax, and the energy is mapped on E = −Σ J e·e over pairs of unit vectors, so a positive J favours parallel spins.", "The model leaves out anisotropy, which can hold a collinear order against a small gain.", "The Curie–Weiss temperature is much rougher than an ordering temperature, and can have the wrong sign where couplings compete.", "A coupling's neighbours are the number of such pairs that an atom of its first site has, on average.", "An element's sites are numbered as they come in the structure.", "The remaining notes are on the crystal's structure and ground state.", "r²SCAN puts Eu's filled 4f levels too high, which narrows the gap of a compound of divalent Eu or closes it, and its volume can be 5% too small.", "r²SCAN can choose the wrong magnetic order in a metal."], "caution": "Some of these results are doubtful; see the notes after them.", "values": {"curie_temperature_K": null, "mean_field_temperature_K": null, "curie_weiss_temperature_K": 61, "model_keeps_the_order": false, "magnon_bandwidth_meV": null, "mean_spins_with_what_they_induce_μB": {"Eu1": 7.22, "Eu2": 7.11}, "chief_couplings": [{"pair": "Eu2–Eu2", "distance_Å": 3.47, "neighbours": 1, "J_meV": 5.26}, {"pair": "Eu2–Eu2", "distance_Å": 3.91, "neighbours": 1, "J_meV": 4.3}, {"pair": "Eu2–Eu2", "distance_Å": 4.07, "neighbours": 4, "J_meV": 1.07}, {"pair": "Eu2–Eu2", "distance_Å": 4.14, "neighbours": 2, "J_meV": 5.4}, {"pair": "Eu2–Eu2", "distance_Å": 5.83, "neighbours": 1, "J_meV": -5.11}, {"pair": "Eu1–Eu2", "distance_Å": 3.6, "neighbours": 8, "J_meV": 2.87}, {"pair": "Eu1–Eu1", "distance_Å": 7.39, "neighbours": 2, "J_meV": -2.4}]}, "structure": {"cell": {"a": 7.813, "c": 14.786}, "sites": [["Eu", "4c", 0, 0, 0], ["Eu", "16l", 0.1772, 0.6772, 0.1461], ["Si", "4a", 0, 0, 0.25], ["Si", "8h", 0.3906, 0.8906, 0]], "relaxed_in": "r²SCAN", "starting_structure": "a calculated one from the Materials Project"}, "ground_state": {"method": "r²SCAN", "program": "dft", "energy_above_hull_meV_per_atom": 0, "magnetic_order": "ferromagnetic"}, "notes_on_the_results": {"notes": ["Europium's couplings are weak, so they can be sensitive to the PAW data, to the U, and to the orbitals on which that acts, which here are orthogonalised pseudo-atomic ones.", "In this calculation it is a metal. The moment on Si1 (0.14 μB) counts as induced, and not as a spin. Induced moments are by Hirshfeld's partitioning.", "All of one atom's couplings add up to: Eu1 +11.3, Eu2 +16.8 meV. The model fades them out between 12 and 24 Å, and each sum is of the faded ones, though the chief couplings are given whole. Couplings that aren't listed change these sums markedly.", "Cooled in UppASD, the model ends in a spiral or canted state, 4.2 meV per spin below this order. That gain is 35.0% of the cooled state's energy. In that state the Eu1–Eu2 pairs at 3.60 Å that are parallel in this order have a mean cosine of +0.08, and the Eu2–Eu2 pairs at 5.83 Å that are parallel in this order have a mean cosine of −0.99.", "In a classical Monte Carlo (UppASD) the cooled state orders at 61 K, against 103 K in mean field. Since that state isn't the collinear order that was calculated, neither of its temperatures is given as a value. Couplings from small turns may not hold so far from the calculated order, so they suggest only that turning some spins would lower it.", "The response is on a k-mesh of 245 points, with a smearing of 0.1 eV.", "A metal's distant couplings converge slowly. In our test on 142 metals of up to 16 atoms, by the force theorem, a k-mesh 1.5 times as fine, with the couplings faded out by 36 Å, changed the mean-field temperature by a median 1%. It changed those stiffnesses and magnon speeds that we would give as values by a median 3%, and one in ten by over 14%, and it reversed the order's stability against small turns in 9 of the metals."]}, "run_times": {"this_property": ["r²SCAN+U single point (16 atoms, 32 k-points, spin-polarised, light settings): 30 s on 4 vCPUs (AMD EPYC).", "r²SCAN+U single point with exchange couplings (16 atoms, 245 k-points, spin-polarised): 14 min on 60 vCPUs (Intel Xeon).", "UppASD, classical Heisenberg Monte Carlo temperature scan with the model's ground state (10 spins and 6,462 couplings per cell, supercells of some thousands of spins): 11 min on 2 vCPUs (Intel Xeon).", "Together these used 15 vCPU-hours."]}}